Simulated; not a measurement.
{"formula": "Ru3Al2Si3", "space_group": "P-1", "property": "point defect", "of": {"defect": "B on Si's site", "site": ["Si", "2i", 0.2657, 0.0253, 0.5227]}, "method": {"name": "r²SCAN supercell at one k-point, searched from several starting structures in PBEsol, corrected for its size, and set against HSE06's band edges", "program": "VASP 6.6.1, with our DFT code for the band edges and the permittivity, and pydefect 0.10.1 for the correction", "known_error": "Twenty-four acceptors' levels were 0.26 eV from measured ones on average, and mostly too deep; formation energies were 0.5 eV off for Schottky and Frenkel pairs, nearly all in halides, and a like calculation of neutral oxygen vacancies was 0.8 eV off."}, "notes": ["This method can miss carriers that trap themselves on low-spin Co in its oxides, so it may miss one on Ru here, and a shallow level may in truth be deep.", "Only the nearest neighbours are listed, so longer bonds may be left out.", "The remaining notes are on the crystal's structure and ground state.", "In an intermetallic compound, boride, carbide or silicide of a transition metal, the gap in r²SCAN can be too wide as well as too narrow."], "caution": "Some of these results are doubtful; see the notes after them.", "structure": {"cell": {"a": 4.756, "b": 6.635, "c": 7.817, "alpha": 102.7, "beta": 106.35, "gamma": 100.59}, "sites": [["Ru", "2i", 0.0399, 0.2886, 0.4217], ["Ru", "2i", 0.1372, 0.32, 0.0571], ["Ru", "2i", 0.3683, 0.0269, 0.2343], ["Al", "2i", 0.048, 0.643, 0.2681], ["Al", "2i", 0.4219, 0.6749, 0.0592], ["Si", "2i", 0.1891, 0.9771, 0.8884], ["Si", "2i", 0.2657, 0.0253, 0.5227], ["Si", "2i", 0.4589, 0.5848, 0.6484]], "relaxed_in": "r²SCAN", "starting_structure": "a guess, made by putting other elements into another crystal's structure, and relaxing or resizing it with learned potentials"}, "values": {"host_band_gap_eV": 0.6, "stable_charges": [0, -1], "transition_levels": [{"charges": "0/-1", "above_valence_band_eV": 0.0, "below_conduction_band_eV": 0.6, "kind": "shallow acceptor"}], "formation_energy_with_fermi_level_at_valence_band_top_eV": {"0": 0.63, "-1": 0.64}, "formation_energy_with_fermi_level_in_mid_gap_eV": 0.34, "growth_for_these_energies": {"favours_the_defect": "most", "chemical_potentials_from_elements_at_0_K_eV": {"B": 0.0, "Si": -0.47}, "in_equilibrium_with": ["elemental B", "solid RuAl₂ from the Materials Project", "solid Ru₂AlSi from OQMD"]}}, "ground_state": {"method": "r²SCAN", "program": "our DFT code", "energy_above_hull_meV_per_atom": 0, "magnetic_order": "none"}, "notes_on_the_results": {"notes": ["Charges from +1 to −1 were calculated, in a supercell of 80 atoms whose images lie 10.5 Å apart. There, at one mean-value k-point, away from Γ, VASP relaxed ten defect structures with PBEsol, and then, with r²SCAN, the best at each charge that the defect held. A relaxation stops, often at its first step in the second functional, once it is predicted to gain under 4 meV more in the first or 8 meV in the second, and that gain is counted. One that runs out of steps may have up to 50 meV left. The size correction (after Kumagai and Oba) uses a static permittivity of 35 to 43 by axis, from our DFT code's perturbation theory with r²SCAN. That functional gives this crystal a direct gap of only 0.19 eV, so the permittivity is a rough one, from a coarse k-mesh that avoids the points of high symmetry. Of three sites it is on the one that is lowest at a charge of −1, by 0.60 and 0.84 eV in PBEsol. Its other charges were started only there, and on another site its levels may differ.", "Aligned by the mean electrostatic potential, HSE06's valence-band top lies 0.27 eV below r²SCAN's, and its conduction-band bottom 0.13 eV above r²SCAN's, whose gap is 0.21 eV with the supercell's settings. Unless it is said below, a deep level stays put while those edges move, so its depth changes by that edge's shift.", "The level (0/−1) is shallow: no deeper state of its hole was found by a search that began in PBEsol, and a hydrogen-like model with a calculated band mass of 0.22 free-electron masses binds it by under 0.01 eV.", "At a charge of −1, it has 2 Si at 2.25 Å, 4 Ru at 2.27 to 2.49 Å and 1 Al at 2.47 Å, where Si had 4 Ru at 2.33 to 2.51 Å, 2 Si at 2.41 Å and 1 Al at 2.67 Å."]}, "run_times": {"this_property": ["Our DFT code, r²SCAN single point (16 atoms, 45 k-points): 10 s on 4 vCPUs (AMD EPYC).", "Our DFT code, HSE06 single point with band energies, 2 runs (16 atoms, 72 k-points): 4.1 min (bands at 5 k-points) and 4.9 min (bands at 7 k-points) on 16 vCPUs (AMD EPYC).", "Our DFT code, r²SCAN single point with band energies (16 atoms, 96 k-points, bands at 4 k-points): 7 s on 16 vCPUs (AMD EPYC).", "Our DFT code, r²SCAN DFPT permittivity and Born charges with their ground state (16 atoms, 45 k-points): 2.4 min on 16 vCPUs (AMD EPYC).", "Our DFT code, r²SCAN DFPT Γ-point phonons with their ground state (16 atoms, 45 k-points): 44 s on 16 vCPUs (AMD EPYC).", "pydefect, finite-size charge corrections, 9 runs: 2 to 3 s each on 4 vCPUs (AMD EPYC), summing to 26 s.", "Its runs, timed or not, include those on the perfect crystal, and any on an element, but not those behind its hull of competing phases."]}}